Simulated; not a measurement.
{"fragment": "MoO2F2", "formula": "MoO2F2", "covered_by": "Al*, 16 in the cell, or 14.3 a nm²", "face": "Mo(110)", "about": "Part of a network of reactions for the thermal atomic layer deposition of Mo on itself. The slab was cut from the crystal at rev-vdW-DF2's lattice (a = 3.149 Å), and is 6.7 Å thick, with its lowest 50% of atoms held. In rev-vdW-DF2's tests of this slab with Cl, CO and an adatom, a finer k-mesh than the energies' moved an energy of adsorption by up to 0.03 eV (1.5%), a wider cell (where the site was the same) by 0.02 eV (0.8%), and more held layers by 0.02 eV (0.9%), where the percentages are of those energies' mean size. ", "method": "Plane-wave PAW DFT in our DFT code. rev-vdW-DF2 made the structures and vibrations, from starts that learned potentials proposed, and r²SCAN+rVV10, optB88-vdW and RPBE are single points on those structures. optB88-vdW is close kin to rev-vdW-DF2, so their agreement shows little. RPBE has no dispersion, so it binds large fragments too weakly, to the slab and to each other. A star marks what is adsorbed. Energies are electronic, with no zero-point energy unless they say so. PET-MAD ran with D3 dispersion. The slab is Mo64, with its lowest 32 atoms held, in a cell of 1.12 nm² by 25 Å, with a dipole correction. Its k-mesh is 2×2 shifted for structures and 3×3 for energies, which are extrapolated from a Gaussian smearing of 0.2 eV. Each energy had a search for lower electronic states. rev-vdW-DF2's also tested for a magnet, and the other methods have spin only where it found one. In a bond or a structure the slab's atoms are marked (s) and the layer's (l), and z is from the slab's highest atom under the layer alone. Atoms count as bonded within 1.22 times the sum of their covalent radii plus 0.1 Å, and hollows of different stacking aren't told apart. Wavenumbers are with the slab held still, so by the reduced mass the stretch of a bond to one of its atoms is too low, by up to about half where that atom is much the lighter. The layer is held still too, so the stretch of a heavy atom's bond to one of its light atoms can be several times too low. The layer serves as the surface. Its atoms stay near their places in the lowest arrangement found in which all touch the slab, and none of the slab's moves by over about 1.8 Å. Each energy is taken against that layer alone. Whatever the equation names is added to the whole layer. Whether such a layer would form, or last at a process's temperature, isn't tested here.", "the_layer_alone_in_rev-vdW-DF2": {"copies_by_their_bonds": {"Al to 3 Mo": 16}, "contacts_of_bonding_length_between_copies": {"Al–Al": 48}}, "known_errors": ["Against 9 binding energies of H, O and small molecules on Ru, Rh and Ir, derived from measurements, the mean absolute error was 0.33 eV (29% of the mean size) in rev-vdW-DF2, 0.49 (43%) in r²SCAN+rVV10, 0.33 (29%) in optB88-vdW and 0.29 (25%) in RPBE. In rev-vdW-DF2, all of them were too strong. RPBE's error is mostly that of NH₃ and two alkanes, which it binds too weakly or not at all. In rev-vdW-DF2, 7 differences between them of over 0.2 eV (0.61 on average) were 25% off, and 100% had the right sign. So rev-vdW-DF2 missed our pass mark (0.2 eV and 25%, with differences under 50% off and 85% right in sign). Trends between faces are barely tested. No measured case had a halogen, a precursor or a large ligand, or was on Mo or a compound.", "In all 26 whole reactions that were checked against tabulated enthalpies (of metal halides, carbonyls and RuO₄), all four methods put the way from the gaseous precursor to the film too far uphill, by a mean 1.6 to 1.9 eV a molecule (47% to 57% of the mean size). Their spread doesn't show this error, and how it's shared among the steps is unknown.", "That check is of clean faces. Among spectators only two values were checked, water's binding among O on Ru and CO's barrier to burning among O on Rh (with 0.44 of a layer, against the measured 0.5), and the mean absolute error was 0.18 eV (20% of the mean size) in rev-vdW-DF2, 0.33 (37%) in r²SCAN+rVV10, 0.18 (21%) in optB88-vdW and 0.27 (30%) in RPBE. These are too few for a pass.", "A lower arrangement may exist. A fragment that is no step's reactant has seldom had such a start.", "Of 161 random states and tops on covered faces, a search twice as long from another seed found one lower by over 0.1 eV for 29 (18%), by 1.12 eV at most, and only a higher one for 25. It found one for 1 of the 2 that had none.", "In 14 random cases with no spin in the narrower cells, VASP's r²SCAN+rVV10 gave the saddles' heights over their two ends within 0.008 eV of this program's on average (1.0% of their mean size), and 0.04 eV at worst."], "search": "The learned potential PET-MAD relaxed 112 starts, and then 96 changes to the lowest. The starts brought the free molecule down onto the layer, and as that could bond its centre to the surface, 72 more were docked. Another learned potential relaxed the lowest again, with more starts. DFT relaxed 6 of the proposed structures. The given state is from one that was taken from the path of a step.", "reaction": "MoO2F2(g) → MoO2F2*", "its_energy_eV": {"covered": {"rev-vdW-DF2": -3.26, "r²SCAN+rVV10": -4.06, "optB88-vdW": -3.51, "RPBE": -1.82, "range": "2.24 eV, 71% of their mean size (0.80 eV without RPBE)", "signs": "agree"}, "clean": {"rev-vdW-DF2": -4.05, "r²SCAN+rVV10": -4.54, "optB88-vdW": -4.08, "RPBE": -2.51}}, "rise_from_the_clean_face_eV": {"rev-vdW-DF2": 0.8, "r²SCAN+rVV10": 0.48, "optB88-vdW": 0.57, "RPBE": 0.69, "range": "0.32 eV, 50% of their mean size (0.32 eV without RPBE)", "signs": "agree"}, "in_rev-vdW-DF2": {"bonded": "Mo to 3 Al; F to 1 Al; O to 3 Al; O to 2 Al", "bonded_on_the_clean_face": "Mo to 4 Mo; O to 3 Mo (×2)", "bonds_to_the_slab_Å": {"Mo1–Al(l)": [2.57, 2.69, 2.89], "F2–Al(l)": [1.85], "O4–Al(l)": [1.84, 1.98, 2.04], "O5–Al(l)": [1.85, 1.94]}, "own_bonds_Å": {"Mo1–F2": 2.2, "Mo1–F3": 1.87, "Mo1–O4": 2.13, "Mo1–O5": 1.95}, "bader_charge_e": "not given, as its basins were doubtful", "work_function_eV": {"the_layer_alone": 4.59, "with_it": 4.78}, "moment_of_the_cell_μB": 1.38, "structure_Å": "Mo1 0.00 0.00 4.24; F2 -1.84 1.16 3.93; F3 -0.79 -0.82 5.72; O4 0.49 1.88 3.35; O5 1.80 -0.36 3.57; Al(l) -0.61 -1.38 2.16; Al(l) -1.14 1.37 2.23; Al(l) 1.87 1.15 2.36; Al(l) 0.58 3.57 2.35; Al(l) 2.25 -1.57 2.24"}, "doubts": ["Some of these results are doubtful; see the notes after them."], "notes_on_the_results": {"doubts": ["In rev-vdW-DF2 1 of 6 starts of MoO2F2* didn't stay as they were. The lowest of those became MoO2F* + F*, 0.23 eV below the given state, which may be short-lived.", "On PET-MAD 56 of 112 starts of MoO2F2* broke up, so it may split as it lands. Its state is only the lowest that stayed whole.", "On PET-MAD 37 of 112 starts of MoO2F2* on the clean face broke up, so it may split as it lands. Its state is only the lowest that stayed whole."]}, "run_times": ["a search for a fragment's layers with the learned potential PET-MAD (82 atoms): 610 s on 16 vCPUs (AMD EPYC).", "anneals by molecular dynamics, and relaxations with a learned potential, and not DFT (80 atoms): 119 s on one shared H100.", "relaxations with a learned potential, and not DFT, 2 runs (80 to 85 atoms): 1 to 9 s each on one shared H100.", "rev-vdW-DF2 relaxation of a slab in our DFT code, 9 runs (80 to 85 atoms): 33 to 375 s each on 16 vCPUs (AMD EPYC, Intel Xeon).", "rev-vdW-DF2 single point on a slab in our DFT code, with a search for lower electronic states, 5 runs (80 to 85 atoms): 21 to 726 s each on 16 vCPUs (AMD EPYC, Intel Xeon).", "a search for a fragment's poses with the learned potential PET-MAD (85 atoms): 1,017 s on 16 vCPUs (AMD EPYC).", "r²SCAN+rVV10 single point on a slab in our DFT code, with a search for lower electronic states, 2 runs (80 to 85 atoms): 193 to 377 s each on 16 vCPUs (AMD EPYC).", "optB88-vdW single point on a slab in our DFT code, with a search for lower electronic states, 2 runs (80 to 85 atoms): 53 to 317 s each on 16 vCPUs (AMD EPYC).", "RPBE single point on a slab in our DFT code, with a search for lower electronic states, 2 runs (80 to 85 atoms): 50 to 401 s each on 16 vCPUs (AMD EPYC, Intel Xeon).", "rev-vdW-DF2 force constants of an adsorbate by finite differences in our DFT code (85 atoms): 728 s on 16 vCPUs (AMD EPYC)."]}